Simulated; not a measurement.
{"step": "CH2CNH* → CH2CN* + H*", "face": "η₂-CuAl(001)", "about": "Part of a network of reactions for the thermal atomic layer deposition of CuAl on itself. The slab was cut from the crystal at rev-vdW-DF2's lattice (a = 12.064, b = 4.085, c = 6.914 Å), and is 11.3 Å thick, with its lowest 70% of atoms held and Al and Cu outermost. That cell is monoclinic, with β = 124.9°. In rev-vdW-DF2 it had the lowest surface energy of 43 endings of 6 low-index faces that aren't polar, each in its smallest cell, at chemical potentials midway between those of the film's equilibria with its two neighbouring solids. In rev-vdW-DF2's tests of this slab with Cl, CO and an adatom, a finer k-mesh than the energies' moved an energy of adsorption by up to 0.02 eV (1.6%), a wider cell (where the site was the same) by 0.01 eV (1.1%), and more held layers by 0.05 eV (3.6%), where the percentages are of those energies' mean size. The film is taken to be this form of the crystal, though it may grow in another, or be amorphous.", "method": "Plane-wave PAW DFT in our DFT code. rev-vdW-DF2 made the structures and vibrations, from starts that learned potentials proposed, and r²SCAN+rVV10, optB88-vdW and RPBE are single points on those structures. optB88-vdW is close kin to rev-vdW-DF2, so their agreement shows little, and RPBE has no dispersion, so it binds large fragments too weakly. A star marks what is adsorbed. Each fragment is alone in its cell on a clean face, where a film that grows is crowded and rough. Energies are electronic, with no zero-point energy unless they say so. The slab is Al60Cu55, with its lowest 80 atoms held, in a cell of 1.23 nm² by 27.5 Å, with a dipole correction. Its k-mesh is 2×2 shifted for structures and 3×3 shifted for energies, which are extrapolated from a Gaussian smearing of 0.2 eV. Each energy had a search for lower electronic states. rev-vdW-DF2's also tested for a magnet, and the other methods have spin only where it found one. Wavenumbers are with the slab held still, so by the reduced mass the stretch of a bond to one of its atoms is too low, by up to about half where that atom is much the lighter. Reactants and products are each at their lowest found, and apart, from runs that aren't among those timed here. Free molecules and solids were relaxed in rev-vdW-DF2 too, in cells and meshes of their own, and each method has one cutoff for them and the slab. Atoms count as bonded within 1.22 times the sum of their covalent radii plus 0.1 Å, and hollows of different stacking aren't told apart.", "search": "The learned potential PET-MAD began 18 scans and 40 guesses with the bonds half made, and refined the lowest, which it also tried at 24 other places. Another learned potential climbed from 32 copies of the lowest tops. DFT tried 1 of the lowest paths, and a lower one may exist. Moves between sites and conformers are taken to be faster than the step. One calculator jumped between all these structures, which is the likely cause of any warning on its trajectory's energy.", "known_errors": ["Against 15 barriers of small molecules on Ru, Rh, Ir and NiAl, derived from measurements (three are those of functionals that match molecular beams, one of them RPBE), the mean absolute error was 0.41 eV (46% of the mean size) in rev-vdW-DF2, 0.50 (55%) in r²SCAN+rVV10, 0.35 (39%) in optB88-vdW and 0.16 (18%) in RPBE. On average rev-vdW-DF2 put the 7 from the gas 0.56 eV (77%) too low, the 5 splittings on the surface 0.29 eV (31%) too low and the 3 recombinations 0.28 eV (22%) too high. In rev-vdW-DF2, 29 differences between them of over 0.2 eV (0.87 on average) were 58% off, and 86% had the right sign. So rev-vdW-DF2 missed our pass mark (0.2 eV and 25%, with differences under 50% off and 85% right in sign). RPBE met it. Trends between faces are barely tested. No measured case had a halogen, a precursor or a large ligand, or was on Mo or a silicide.", "A random 162 steps were searched again on PET-MAD alone, about three times as hard and from another seed. In rev-vdW-DF2 its top was over 0.1 eV lower (about 14% of a typical barrier) in 24, and that much higher in 11. Only 10 of the lower ones were converged saddles that lead to the products, and those were at most 0.5 eV lower.", "As a test of the program alone, VASP made r²SCAN+rVV10 single points on the same structures for 1099 steps of smaller fragments without spin. Its barriers differed from our DFT code's by a mean 0.004 eV (0.6% of their mean size), and by at most 0.03."], "outcome": "The top is a saddle that was converged on DFT's forces, with a negative curvature along its mode. DFT relaxations from its two sides gave the structures before and after it. Those could stop at 0.05 eV/Å, so either may be a shelf and no true minimum.", "top_above_the_reactants_eV": {"rev-vdW-DF2": 1.52, "r²SCAN+rVV10": 1.66, "optB88-vdW": 1.52, "RPBE": 1.6, "range": "0.14 eV, 9% of their mean size (0.14 eV without RPBE)"}, "top_above_the_free_molecule_eV": {"rev-vdW-DF2": -1.29, "r²SCAN+rVV10": -1.25, "optB88-vdW": -1.41, "RPBE": -0.41, "range": "1.00 eV, 92% of their mean size (0.16 eV without RPBE)", "signs": "agree"}, "reaction_energy_eV": {"rev-vdW-DF2": 0.4, "r²SCAN+rVV10": 0.35, "optB88-vdW": 0.32, "RPBE": 0.27, "range": "0.13 eV, 39% of their mean size (0.08 eV without RPBE)", "signs": "agree"}, "rates": {"about": "By transition-state theory, at kT/h over the highest in free energy of the top and the two sides, with no tunnelling, diffusion or count of equivalent paths. Where two fragments meet, a constant is per site, and is to be multiplied by both coverages. The adsorbate's atoms vibrate harmonically on a rigid slab, with imaginary modes and those under 50 cm⁻¹ raised to that, which understates the entropy of what is loosely bound.", "°C": [200, 300, 400], "forward": {"rev-vdW-DF2_zero_point_change_to_the_top_eV": -0.21, "rev-vdW-DF2_prefactor_over_the_top_at_300_°C_per_s": "9.7e+12", "log10_rate_constant_per_s": {"rev-vdW-DF2": [-1.0, 1.5, 3.3], "r²SCAN+rVV10": [-2.5, 0.3, 2.2], "optB88-vdW": [-1.0, 1.5, 3.3], "RPBE": [-1.9, 0.7, 2.6], "range": [1.5, 1.2, 1.1], "range_without_RPBE": [1.5, 1.2, 1.1]}}, "backward": {"rev-vdW-DF2_zero_point_change_to_the_top_eV": -0.06, "rev-vdW-DF2_prefactor_over_the_top_at_300_°C_per_s": "1.1e+12", "log10_rate_constant_per_s": {"rev-vdW-DF2": [0.7, 2.7, 4.1], "r²SCAN+rVV10": [-1.2, 1.1, 2.7], "optB88-vdW": [-0.1, 2.0, 3.5], "RPBE": [-1.5, 0.8, 2.5], "range": [2.2, 1.9, 1.6], "range_without_RPBE": [1.9, 1.6, 1.4]}}, "from_the_gas": {"about": "Of an ideal gas that is trapped at every collision, and then either leaves or takes this step, on 15 sites a nm².", "collisions_per_site_and_s_at_10_Pa": [13000.0, 11000.0, 11000.0], "log10_chance_per_collision": {"rev-vdW-DF2": [0.0, 0.0, 0.0], "r²SCAN+rVV10": [0.0, 0.0, 0.0], "optB88-vdW": [0.0, 0.0, 0.0], "RPBE": [-0.3, -0.9, -1.5], "range": [0.3, 0.9, 1.5], "range_without_RPBE": [0.0, 0.0, 0.0]}}}, "in_rev-vdW-DF2": {"apart": {"CH2CNH*": "C to 1 Al (×2); N to 1 Al", "CH2CN*": "C to 1 Al; N to 1 Al", "H*": "H to 1 Al"}, "along_the_path": {"before": {"eV_against_the_top_on_the_structures_mesh": -1.53, "parting_N5–H6_Å": 1.03, "bonded": "C to 1 Al (×2); N to 1 Al"}, "top": {"eV_against_the_top_on_the_structures_mesh": 0.0, "parting_N5–H6_Å": 1.69, "bonded": "C to 1 Al (×2); N to 1 Al; H to 1 Cu"}, "after": {"eV_against_the_top_on_the_structures_mesh": -0.13, "parting_N5–H6_Å": 2.43, "bonded": "C to 1 Al (×2); N to 1 Al; H to 1 Cu"}}, "at_the_top": {"bonds_to_the_slab_Å": {"C1–Al(s)": [2.11], "C4–Al(s)": [2.09], "N5–Al(s)": [1.88], "H6–Cu(s)": [1.63]}, "own_bonds_Å": {"C1–H2": 1.1, "C1–H3": 1.1, "C1–C4": 1.46, "C4–N5": 1.29}, "bader_charge_e": -1.89, "bader_charges_e": {"C1": -0.53, "H2": 0.03, "H3": 0.01, "C4": 0.11, "N5": -1.4, "H6": -0.11}, "work_function_eV": {"clean": 4.09, "with_it": 4.35}, "d_band_centre_of_the_bonded_atoms_when_clean_eV": -3.45, "largest_move_of_a_slab_atom_Å": 0.44, "wavenumbers_cm-1": "562i 198 231 261 344 397 531 549 674 741 891 997 1055 1065 1386 1462 2946 3027", "structure_Å": "C1 0.00 0.00 2.07; H2 -0.37 -0.68 2.86; H3 -0.24 1.05 2.27; C4 1.37 -0.26 1.66; N5 1.90 -1.44 1.68; H6 0.62 -2.48 1.31; Al(s) -0.99 -0.53 0.29; Al(s) 2.20 0.98 0.20; Al(s) 2.41 -2.53 0.24; Cu(s) -0.11 -2.88 -0.10"}}, "notes": ["No barrier was sought between the gas and its adsorbed state."], "run_times": ["a search for a fragment's poses with the learned potential PET-MAD (121 atoms): 727 s on 16 vCPUs (Intel Xeon).", "a search for a step's saddles with the learned potential PET-MAD (121 atoms): 594 s on 16 vCPUs (AMD EPYC).", "rev-vdW-DF2 search for a saddle and its ends in our DFT code, with the learned potential PET-MAD choosing the steps (121 atoms): 447 s on 16 vCPUs (AMD EPYC).", "rev-vdW-DF2 relaxation of a slab in our DFT code (115 atoms): 109 s on 16 vCPUs (Intel Xeon).", "rev-vdW-DF2 single point on a slab in our DFT code, with a search for lower electronic states, 3 runs (115 to 121 atoms): 61 to 696 s each on 16 vCPUs (Intel Xeon).", "r²SCAN+rVV10 single point on a slab in our DFT code, with a search for lower electronic states, 2 runs (115 to 121 atoms): 171 to 418 s each on 16 vCPUs (AMD EPYC, Intel Xeon).", "optB88-vdW single point on a slab in our DFT code, with a search for lower electronic states, 2 runs (115 to 121 atoms): 64 to 266 s each on 16 vCPUs (AMD EPYC, Intel Xeon).", "RPBE single point on a slab in our DFT code, with a search for lower electronic states, 2 runs (115 to 121 atoms): 43 to 103 s each on 16 vCPUs (AMD EPYC, Intel Xeon).", "searches for saddles and their ends with a learned potential, and not DFT (121 atoms): 13 s on one shared H100.", "rev-vdW-DF2 force constants of an adsorbate by finite differences in our DFT code (121 atoms): 1,041 s on 16 vCPUs (AMD EPYC)."]}